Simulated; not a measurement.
{"formula": "CsTl2WCl8", "space_group": "P2/m", "property": "band gap", "method": {"name": "HSE06, without phonons or spin–orbit coupling", "program": "dft", "known_error": "In our one test on a magnet of a 4d or 5d metal HSE06's gap was about 2 eV wider than the measured one, and in 44 magnetic insulators of 3d metals it missed by 0.7 eV on average."}, "notes": ["Whether the gap is direct is judged in the zone of the magnetic cell, which is twice as large as the crystal's primitive cell and folds its bands.", "Spin–orbit coupling, which is left out, may narrow this gap.", "In our tests on 202 insulators with thallium, it took 0.15 eV off the gap in the median, and up to 1.0.", "An atomic sphere holds only a third to three quarters of a 4d or 5d ion's spin.", "The remaining notes are on the crystal's structure and ground state.", "The magnetic orders were compared without spin–orbit coupling, which is strong on W, and can change which is lowest.", "r²SCAN+U+rVV10 can choose the wrong magnetic order, or give one to a crystal that really has none.", "A U can give moments to a compound with one d electron that really has none, as it does the metal SrVO₃, and VO₂, whose ions really pair."], "caution": "The crystal's structure or ground state is in some doubt; see the notes after the results.", "values": {"band_gap_eV": 1.26, "gap_type": "indirect, but nearly direct", "least_direct_gap_eV": 1.29, "band_gap_with_spin_orbit_eV": null, "sizes_of_the_largest_moments_within_atomic_spheres_μB": {"W": 0.62}}, "structure": {"cell": {"a": 5.821, "b": 9.707, "c": 7.019, "beta": 111.43}, "sites": [["Cs", "1a", 0, 0, 0], ["Tl", "2l", 0.5, 0.229, 0.5], ["W", "1b", 0, 0.5, 0], ["Cl", "2m", 0.3653, 0, 0.7001], ["Cl", "2n", 0.4129, 0.5, 0.1988], ["Cl", "4o", 0.0619, 0.3258, 0.7861]], "relaxed_in": "r²SCAN+U+rVV10 (U = 3 eV on W)", "starting_structure": "a calculated one from the Alexandria database"}, "ground_state": {"method": "r²SCAN+U+rVV10", "program": "dft", "energy_above_hull_meV_per_atom": 108, "band_gap_eV": 0.84, "band_gap_with_spin_orbit_eV": 0.86, "magnetic_order": "antiferromagnetic"}, "notes_on_the_results": {"notes": ["HSE06 with spin–orbit coupling isn't set up here for magnets. The change that the coupling makes in r²SCAN+U+rVV10 would leave a gap of 1.28 eV, but what it does to this partly filled shell there needn't hold in HSE06.", "The remaining notes are on the crystal's structure and ground state.", "The gap in r²SCAN+U+rVV10 may be too narrow, but a U on Mo or W can also open a gap in a crystal that is really a metal."]}, "run_times": {"this_property": ["HSE06 single point with band energies, 2 runs (24 atoms, 18 k-points, bands at 7 k-points, spin-polarised): 65 to 80 s each on 32 vCPUs (Intel Xeon).", "PBEsol+U single point, 2 runs (24 atoms, 4 k-points, spin-polarised): 18 to 20 s each on 4 vCPUs (Intel Xeon).", "PBEsol+U search for the lowest filling of the orbitals (24 atoms, 4 k-points, spin-polarised, light settings): 2.3 min on 4 vCPUs (Intel Xeon).", "Together these used 89 vCPU-minutes."]}}